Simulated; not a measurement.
{"formula": "LiNb10O18", "space_group": "P2_1/c", "property": "vacancy", "of": {"defect": "Li vacancy", "charge": 0}, "method": {"name": "r²SCAN supercell, relaxed in a fixed cell", "program": "dft", "known_error": "In 25 pure metals the vacancy's energy was 0.3 eV from the measured one on average and up to 1.1 eV off; no alloy or metallic compound was checked, and of magnetic compounds only two oxides, whose O vacancies were 0.3 and 0.9 eV too high."}, "notes": ["It is in a supercell of 116 atoms that repeats every 10.5 Å.", "In the compound the chemical potential of Li is at most its element's, and wherever it is lower, the vacancy costs less by as much."], "caution": "Some of these results are doubtful; see the notes after them.", "structure": {"cell": {"a": 7.895, "b": 9.393, "c": 10.229, "beta": 110.25}, "sites": [["Li", "2a", 0, 0, 0], ["Nb", "4e", 0.0065, 0.1154, 0.6704], ["Nb", "4e", 0.1762, 0.6259, 0.1252], ["Nb", "4e", 0.1979, 0.1251, 0.4823], ["Nb", "4e", 0.3927, 0.1104, 0.2695], ["Nb", "4e", 0.3856, 0.6388, 0.4414], ["O", "4e", 0.0118, 0.2391, 0.85], ["O", "4e", 0.1913, 0.7449, 0.4637], ["O", "4e", 0.2012, 0.0021, 0.3001], ["O", "4e", 0.1947, 0.5145, 0.3062], ["O", "4e", 0.2038, 0.2461, 0.1455], ["O", "4e", 0.4102, 0.0087, 0.0916], ["O", "4e", 0.3975, 0.5034, 0.1114], ["O", "4e", 0.4126, 0.7292, 0.2793], ["O", "4e", 0.4218, 0.2377, 0.4291]], "relaxed_in": "r²SCAN", "starting_structure": "a calculated one from the Materials Project"}, "values": {"formation_energy_with_its_atom_put_in_its_element_eV": 0.94, "the_same_with_no_atom_moved_eV": 1.25, "element_as": "bcc Li (space group Im-3m)", "change_of_net_moment_muB": 0.0}, "ground_state": {"method": "r²SCAN", "program": "dft", "energy_above_hull_meV_per_atom": 32, "magnetic_order": "none", "kind_of_order_is_decided_in_this_method": false}, "notes_on_the_results": {"notes": ["Another defect let the crystal relax to a form that is 18 meV per atom lower, so the crystal is unstable at 0 K, and these numbers are for the undistorted form.", "Relaxing moves the nearest atoms: 12 O by 0.06 Å outwards on average.", "A learned potential (PET-OMat) finds the crystal itself ready to distort, which may be its own error, so DFT started from the undistorted crystal. Other minima weren't looked for, and one may be lower.", "The remaining notes are on the crystal's structure and ground state.", "The magnetic order is undecided, since the lowest states are too close to rank with confidence.", "The ground state's Fermi level lies about 0.3 eV above a gap of about 0.4 eV, with 2 electrons between them for every 58 atoms."]}, "run_times": {"this_property": ["Choice of a supercell: 1 s on 16 vCPUs (Intel Xeon).", "The learned potential PET-OMat, relaxations of a supercell with a vacancy (115 atoms, 1 defect position): 85 s on 16 vCPUs (Intel Xeon).", "r²SCAN relaxation in a fixed cell, 2 runs (12 k-points): 49 s (115 atoms, 8 steps) and 90 s (116 atoms, 6 steps) on 16 vCPUs.", "r²SCAN single point, 4 runs (115 atoms): from 20 s (12 k-points) to 4.2 min (96 k-points) on 16 vCPUs, summing to 6.8 min.", "r²SCAN single point (58 atoms, 192 k-points): 59 s on 16 vCPUs (AMD EPYC).", "r²SCAN single point (58 atoms, 24 k-points): 40 s on 4 vCPUs (Intel Xeon 6975P-C).", "Together these used 3.1 vCPU-hours.", "Its runs, timed or not, include those on the perfect crystal, but not any shared ones behind its element's energy."]}}